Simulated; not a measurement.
{"formula": "BiPd2F11", "space_group": "I4/mcm", "property": "effective masses", "method": {"name": "r²SCAN without spin–orbit coupling or phonons, as the bare bands' conductivity masses, averaged over each edge's carriers at 300 K", "program": "The DFT code and BoltzTraP2 26.3.1"}, "notes": ["A carrier's mass is the harmonic mean over directions.", "The distance to the next band is the least at one k-point, among the states within 0.1 eV of the edge.", "Spin–orbit coupling on its heavy atoms can change the masses markedly.", "Coordinates of k are in the reciprocal axes of the conventional cell.", "The remaining notes are on the crystal's structure and ground state.", "In our tests on compounds of Rh, Ir, Pd, Pt or Au with oxygen or a halogen, the gap in r²SCAN was typically 30 to 50% narrower than HSE06's, which may itself be too wide."], "caution": "Some of these results are doubtful; see the notes after them.", "structure": {"cell": {"a": 8.758, "c": 10.312}, "sites": [["Bi", "4a", 0, 0, 0.25], ["Pd", "8h", 0.1639, 0.6639, 0], ["F", "4d", 0, 0.5, 0], ["F", "8h", 0.312, 0.812, 0], ["F", "32m", 0.0596, 0.2218, 0.367]], "relaxed_in": "r²SCAN", "starting_structure": "a calculated one from the Alexandria database"}, "values": {"electron_mass_mₑ": 0.64, "electron_masses_by_direction_mₑ": {"in the ab plane": 0.7, "along c": 0.54}, "electron_density_of_states_mass_mₑ": 1.1, "effective_density_of_conduction_states_at_300_K_per_cm3": 2.9e+19, "conduction_bottom_at": "zone-boundary point k = (0.5, 0.5, 0)", "distance_to_the_next_conduction_band_eV": 0.27, "hole_mass_mₑ": 3.5, "hole_masses_by_direction_mₑ": {"in the ab plane": 2.5, "along c": 17}, "hole_density_of_states_mass_mₑ": 3.6, "effective_density_of_valence_states_at_300_K_per_cm3": 1.7e+20, "valence_top_at": "zone-boundary point k = (0, 0, 1)", "distance_to_the_next_valence_band_eV": 0.09}, "ground_state": {"method": "r²SCAN", "program": "dft", "energy_above_hull_meV_per_atom": 10, "magnetic_order": "none"}, "notes_on_the_results": {"notes": ["The gap of these bands, 1.20 eV, is well under HSE06's with spin–orbit coupling, 2.70, so their edges may be other states than the real ones, or have other shapes."], "on_the_method": {"known_error": "We have no test on bands as narrow as its holes', whose masses depend strongly on the functional, and whose real carriers often hop as small polarons."}}, "run_times": {"this_property": ["r²SCAN single point with band energies, 6 runs (28 atoms, 3×3×3 k-mesh): from 7 s (bands at 18 k-points) to 43 s (bands at 320 k-points) on 16 vCPUs (AMD EPYC), summing to 2.5 min.", "BoltzTraP2, band interpolation and Boltzmann transport (28 atoms, 8 bands, 305 irreducible k-points): 8 s on 4 vCPUs (Intel Xeon).", "Together these used 41 vCPU-minutes."]}}